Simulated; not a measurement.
{"formula": "Ca4RuO6", "space_group": "R-3c", "property": "surface energy and band edges", "of": {"face": "(0 1 -1 2)", "terminations": ["half a plane of Ca, with O at 0.62 Å beneath it as cut", "half a plane of Ca, with O at 0.62 Å beneath it as cut"]}, "method": {"name": "r²SCAN on a slab, with HSE06 for the band edges that are marked so", "program": "dft", "known_error": "Magnets with a gap are untested, and on ten faces of other crystals ionisation energies were on average 0.8 eV too low in r²SCAN and 0.4 eV off in HSE06, and up to 1.7 and 1.1 too low."}, "notes": ["Those differ slightly, which adds to the error of any difference between the runs, and can by itself fail a check.", "The slab was started in the crystal's magnetic order, and no other was tried at the face.", "The band edges are the crystal's own, and leave out the face's states in the gap, which either side may hold.", "The moments are sizes, for each element's outermost atoms, however deep those lie. Each is within a sphere whose radius is about 0.4 of its atom's shortest bond, so a change in that bond at the face changes the value by that alone.", "The cut leaves half of one plane on each side, and a face that ends in a whole plane can have very different values.", "The cut breaks 29.4 Ca–O (2.32 to 2.77 Å) bonds per nm², for the two new faces together.", "The slab's two sides end in the same planes, but their atoms may lie differently, so its energy and stress are their means, and any pair of numbers has one for each.", "The slab's atoms weren't shaken in DFT, so any distortion that orders the orbitals at the face may have been missed. In our tests with a U on six faces whose ions have a choice of orbitals, shaking lowered two surface energies, by 12 and 23%.", "The slab is bare and stoichiometric. A learned potential (PET-OMat) chose its cut and starting positions, from which r²SCAN relaxed it, with its middle held. A reconstruction may have been missed.", "The remaining notes are on the crystal's structure and ground state.", "r²SCAN can choose the wrong magnetic order, or give one to a crystal that really has none."], "caution": "Some of these results are doubtful; see the notes after them.", "values": {"mean_surface_energy_J_per_m2": 1.42, "ionisation_energy_eV": [1.22, 1.89], "electron_affinity_eV": [0.7, 1.37], "ionisation_energy_hse06_eV": [1.26, 2.89], "electron_affinity_hse06_eV": [-0.67, 0.97], "empty_surface_states_below_conduction_bottom_eV": 0.35, "mean_tensile_surface_stress_averaged_over_directions_N_per_m": 1.4, "outer_atoms_move_out_from_slab_middle_A": [{"Ca": 0.03}, {"Ca": -0.38}], "moment_within_spheres_of_topmost_atoms_μB": [{"Ru": 1.1}, {"Ru": 1.05}], "their_moment_within_spheres_in_the_crystal_μB": [{"Ru": 1.14}, {"Ru": 1.14}]}, "structure": {"cell": {"a": 9.36, "c": 11.047}, "sites": [["Ca", "6a", 0, 0, 0.25], ["Ca", "18e", 0.359, 0, 0.25], ["Ru", "6b", 0, 0, 0], ["O", "36f", 0.0331, 0.1914, 0.397]], "relaxed_in": "r²SCAN", "starting_structure": "a calculated one from the Alexandria database", "slab": {"atoms": 110, "thickness_A": 22.8, "surface_cell": {"a": 6.54, "b": 9.36, "gamma": 90.0}}}, "ground_state": {"method": "r²SCAN", "program": "dft", "energy_above_hull_meV_per_atom": 15, "magnetic_order": "antiferromagnetic"}, "notes_on_the_results": {"notes": ["The ionisation energy lies outside the usual range, so it may be wrong.", "The lowest of the face's empty states lies only 1.05 eV under the lower of the two vacuum levels. If it's on that side, it may reach well outside the face.", "HSE06 changes the step in potential across the face by 0.9 eV, far more than usual, so its band edges are less sure.", "Another cut of this face gives 1.34 J/m², as the mean of its two sides.", "Another cut of this face gives 1.46 J/m².", "The remaining notes are on the crystal's structure and ground state.", "Without a U, the gap in r²SCAN of a compound with moments on an open d shell can be several times too narrow.", "The ground state leaves out spin–orbit coupling, which is strong on Ru, and can change or remove the moments, and with them the order and any gap."]}, "run_times": {"this_property": ["The learned potential PET-OMat, first guess at the structure, which DFT may not use (22 atoms): 9 s on 4 vCPUs (AMD EPYC).", "The learned potential PET-OMat, screening and relaxations of candidate slabs, 4 runs: from 70 s (at most 96 atoms, 1 face) to 4.3 min (at most 96 atoms, 10 faces) on 16 vCPUs, summing to 11 min.", "r²SCAN relaxation in a fixed cell, 8 runs (spin-polarised, cell with vacuum): from 53 s (66 atoms, 12 k-points, 4 steps) to 7.7 min (110 atoms, 12 k-points, 5 steps) on 16 vCPUs (AMD EPYC), summing to 28 min.", "r²SCAN single point, 16 runs (spin-polarised): from 21 s (22 atoms, 120 k-points) to 13 min (110 atoms, 15 k-points, cell with vacuum) on 16 vCPUs, summing to 49 min.", "r²SCAN single point, 2 runs (22 atoms, spin-polarised): 1.8 min (150 k-points) and 4.3 min (160 k-points) on 4 vCPUs.", "r²SCAN single point with band energies, 5 runs (spin-polarised): from 8 s (22 atoms, 80 k-points, bands at 1 k-point) to 13 min (110 atoms, 15 k-points, bands at 17 k-points, cell with vacuum) on 16 vCPUs (AMD EPYC), summing to 28 min.", "r²SCAN single point with band energies (22 atoms, 32 k-points, bands at 1 k-point, spin-polarised): 18 s on 4 vCPUs (AMD EPYC).", "HSE06 single point (22 atoms, 32 k-points, spin-polarised): 34 s on 16 vCPUs (AMD EPYC).", "HSE06 single point, unfinished, 3 runs (66 atoms, 6 k-points, spin-polarised, cell with vacuum): 5.0 h each on 16 vCPUs (AMD EPYC), summing to 15 h.", "HSE06 single point (44 atoms, 9 k-points, spin-polarised, cell with vacuum): 30 min on 16 vCPUs (AMD EPYC).", "HSE06 single point (66 atoms, 12 k-points, spin-polarised, cell with vacuum): 2.4 h on 32 vCPUs (AMD EPYC).", "r²SCAN single point, 3 runs (spin-polarised, cell with vacuum): from 6.0 min (66 atoms, 12 k-points) to 37 min (110 atoms, 15 k-points) on 16 vCPUs (AMD EPYC), summing to 78 min.", "r²SCAN single point, 2 runs (110 atoms, 54 k-points, spin-polarised, cell with vacuum): 73 min to 1.7 h each on 32 vCPUs (AMD EPYC).", "r²SCAN relaxation in a fixed cell, 2 runs (66 atoms, spin-polarised, cell with vacuum): 26 min (24 k-points, 3 steps) and 33 min (12 k-points, 7 steps) on 16 vCPUs (AMD EPYC).", "r²SCAN relaxation in a fixed cell (110 atoms, 24 k-points, spin-polarised, cell with vacuum, 5 steps): 66 min on 32 vCPUs (AMD EPYC).", "r²SCAN single point with band energies (110 atoms, 54 k-points, bands at 17 k-points, spin-polarised, cell with vacuum): 1.8 h on 32 vCPUs (AMD EPYC).", "HSE06 single point, with its SCF unconverged (66 atoms, 12 k-points, spin-polarised, cell with vacuum): 11 min on 32 vCPUs (AMD EPYC).", "Together these used 585 vCPU-hours.", "These runs were for 5 cuts of its faces together."]}}